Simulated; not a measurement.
{"formula": "La2TeO6", "space_group": "P2_12_12_1", "property": "electric field gradients and quadrupole couplings", "method": {"name": "r²SCAN", "program": "dft", "known_error": "In our tests on 74 crystals, 83 quadrupole couplings of various elements lay typically 10% from the measured ones, and within 25% four times in five, though small ones can be far off."}, "notes": ["The gradients are for atoms at rest. Vzz is the tensor's principal value of largest size. A coupling is the size of eQVzz/h, for the isotope's tabulated quadrupole moment Q (Stone, IAEA, INDC(NDS)-0833, 2021). A site's number counts its element's sites in the structure's order.", "Spin–orbit coupling is left out, which can move the gradients at and beside Te. In our tests it moved some heavy elements' by next to nothing, and Bi's in Bi₂Se₃ by over half.", "The remaining notes are on the crystal's structure and ground state.", "The gap in r²SCAN is typically 20 to 30% too narrow, by our tests."], "caution": "Some of these results are doubtful; see the notes after them.", "structure": {"cell": {"a": 5.527, "b": 9.481, "c": 10.396}, "sites": [["La", "4a", 0.0266, 0.1049, 0.4555], ["La", "4a", 0.0283, 0.2179, 0.8588], ["Te", "4a", 0.0407, 0.496, 0.3603], ["O", "4a", 0.0671, 0.8535, 0.0202], ["O", "4a", 0.1678, 0.9462, 0.2788], ["O", "4a", 0.176, 0.6341, 0.2472], ["O", "4a", 0.2018, 0.6371, 0.8252], ["O", "4a", 0.2157, 0.1115, 0.064], ["O", "4a", 0.2469, 0.5843, 0.491]], "relaxed_in": "r²SCAN", "starting_structure": "a calculated one from the Materials Project"}, "values": {"sites": {"La1": {"Vzz_1e21_V_per_m2": 9.17, "asymmetry": 0.92, "Vzz_axis": "at 70° to its shortest bond (to O)", "isotope": "139La", "quadrupole_coupling_size_MHz": 45.7, "highest_NQR_line_MHz": 8.89}, "La2": {"Vzz_1e21_V_per_m2": 10.3, "asymmetry": 0.97, "isotope": "139La", "quadrupole_coupling_size_MHz": 51.6, "highest_NQR_line_MHz": 9.92}, "Te": {"Vzz_1e21_V_per_m2": -2.36, "asymmetry": 0.9}, "O1": {"Vzz_1e21_V_per_m2": 9.8, "asymmetry": 0.26, "isotope": "17O", "quadrupole_coupling_size_MHz": 6.06, "highest_NQR_line_MHz": 1.8}, "O2": {"Vzz_1e21_V_per_m2": 11.2, "asymmetry": 0.06, "isotope": "17O", "quadrupole_coupling_size_MHz": 6.92, "highest_NQR_line_MHz": 2.08}, "O3": {"Vzz_1e21_V_per_m2": 10.4, "asymmetry": 0.04, "isotope": "17O", "quadrupole_coupling_size_MHz": 6.44, "highest_NQR_line_MHz": 1.93}, "O4": {"Vzz_1e21_V_per_m2": 10.6, "asymmetry": 0.18, "isotope": "17O", "quadrupole_coupling_size_MHz": 6.53, "highest_NQR_line_MHz": 1.95}, "O5": {"Vzz_1e21_V_per_m2": 9.79, "asymmetry": 0.03, "isotope": "17O", "quadrupole_coupling_size_MHz": 6.06, "highest_NQR_line_MHz": 1.82}, "O6": {"Vzz_1e21_V_per_m2": 8.81, "asymmetry": 0.06, "isotope": "17O", "quadrupole_coupling_size_MHz": 5.45, "highest_NQR_line_MHz": 1.63}}}, "ground_state": {"method": "r²SCAN", "program": "dft", "energy_above_hull_meV_per_atom": 0, "magnetic_order": "none"}, "notes_on_the_results": {"notes": ["Where the asymmetry is near 1, Vzz's sign and axis say little.", "The remaining notes are on the crystal's structure and ground state.", "Learned potentials relaxed some other structures of this formula and put them higher, and DFT didn't calculate them, so one may still be lower."]}, "run_times": {"this_property": ["r²SCAN single point with electric field gradients (36 atoms, 72 k-points): 23 s on 16 vCPUs (AMD EPYC)."]}}